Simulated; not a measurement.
{"formula": "CeAu2In", "space_group": "Fm-3m", "property": "surface energy and work function", "of": {"face": "(1 1 1)", "terminations": ["Au, with Ce at 1.03 Å beneath it as cut", "In, with Au at 1.03 Å beneath it as cut"]}, "method": {"name": "r²SCAN on a slab", "program": "dft"}, "notes": ["The cut breaks 18.2 Au–In (3.08 Å), 13.7 Au–Au (3.56 Å), 13.7 Ce–In (3.56 Å) and 9.1 Ce–Au (3.08 Å) bonds per nm², for the two new faces together.", "The slab's two sides differ, so its energy and stress are their means, and any pair of numbers is in the order of the terminations.", "The slab is bare and stoichiometric. A learned potential (PET-OMat) chose its cut and starting positions, from which r²SCAN relaxed it, with its middle held.", "The values leave out spin–orbit coupling.", "The remaining notes are on the crystal's structure and ground state.", "r²SCAN leaves the 4f electron of trivalent Ce at the Fermi level, which can make an insulator a metal. A partly filled 4f shell has several states in r²SCAN, and a calculation can end in one that is up to 0.1 eV per atom above the lowest.", "r²SCAN can give a metal moments that are too large, or that the real one lacks, and can choose the wrong order."], "caution": "Some of these results are doubtful; see the notes after them.", "values": {"mean_surface_energy_J_per_m2": null, "work_function_eV": null}, "structure": {"cell": {"a": 7.119}, "sites": [["Ce", "4a", 0, 0, 0], ["Au", "8c", 0.25, 0.25, 0.25], ["In", "4b", 0.5, 0.5, 0.5]], "relaxed_in": "r²SCAN", "starting_structure": "a measured one from the Crystallography Open Database", "slab": {"atoms": 24, "thickness_A": 12.3, "surface_cell": {"a": 5.03, "b": 8.72, "gamma": 90.0}}}, "ground_state": {"method": "r²SCAN", "program": "dft", "energy_above_hull_meV_per_atom": 1, "magnetic_order": "antiferromagnetic", "kind_of_order_is_decided_in_this_method": false}, "notes_on_the_results": {"notes": ["Those differ slightly, which adds to the error of any difference between the runs, and can by itself fail a check.", "The slab, or the cell that it's set against, may not have kept the crystal's state of spins and orbitals. So its figures are unreliable, and none is given as a value.", "The remaining notes are on the crystal's structure and ground state.", "One compound that might be among its lowest competing phases, Ce₂Au₃In₅ (space group Pnma, with 80 atoms in its primitive cell), went uncalculated, so the energy above the hull may be too low.", "The magnetic order is undecided, since the lowest states are too close to rank with confidence."], "on_the_method": {"known_error": "None applies, since it gives no value."}}, "run_times": {"this_property": ["The learned potential PET-OMat, first guess at the structure, which DFT may not use (8 atoms): 6 s on 4 vCPUs (AMD EPYC).", "The learned potential PET-OMat, screening and relaxations of candidate slabs, 3 runs (at most 96 atoms): from 36 s (1 face) to 2.1 min (8 faces) on 16 vCPUs, summing to 3.8 min.", "r²SCAN relaxation in a fixed cell, 4 runs (spin-polarised, cell with vacuum): from 5.7 min (16 atoms, 64 k-points, 4 steps) to 32 min (24 atoms, 40 k-points, 7 steps) on 16 vCPUs (AMD EPYC), summing to 69 min.", "r²SCAN relaxation in a fixed cell (24 atoms, 40 k-points, spin-polarised, cell with vacuum, 8 steps): 1.8 h on 32 vCPUs (AMD EPYC).", "r²SCAN single point, 3 runs (spin-polarised, cell with vacuum): from 4.8 min (16 atoms, 121 k-points) to 17 min (24 atoms, 88 k-points) on 16 vCPUs (AMD EPYC), summing to 32 min.", "r²SCAN single point, 2 runs (24 atoms, 77 k-points, spin-polarised, cell with vacuum): 49 min each on 32 vCPUs (Intel Xeon).", "r²SCAN single point, 2 runs (8 atoms, spin-polarised): 95 s (1,144 k-points) and 4.6 min (1,232 k-points) on 4 vCPUs (Intel Xeon).", "r²SCAN single point (8 atoms, 1,210 k-points, spin-polarised): 19 s on 16 vCPUs (AMD EPYC).", "r²SCAN single point, with its SCF unconverged, 2 runs (24 atoms, 77 k-points, spin-polarised, cell with vacuum): 25 to 26 min each on 16 vCPUs (AMD EPYC).", "r²SCAN relaxation in a fixed cell, with its SCF unconverged (24 atoms, 40 k-points, spin-polarised, cell with vacuum): 19 min on 16 vCPUs (AMD EPYC).", "Together these used 156 vCPU-hours.", "These runs were for 5 cuts of its faces together."]}}